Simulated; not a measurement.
{"formula": "Sc3Mg4In", "space_group": "Immm", "property": "orbital make-up of the electronic states", "method": {"name": "r²SCAN, with Löwdin's projections of the states", "program": "our DFT code", "known_error": "In our tests on 61 crystals, our DFT code and VASP agreed within 0.05 eV on a centre and 1 point on a share nine times in ten, but another choice of orbitals often changes a share by 10 to 60% of itself, and typically moves a centre by 0.1 eV, or by 0.3 for an early metal's d and 0.7 for a metal's p."}, "notes": ["Our DFT code projects the states on free atoms' orbitals, made orthogonal by Löwdin's method, and our own script averages over energy, so counts and shares are approximate.", "A shell's centre is the mean energy of the middle 80% of its filled states, over all its element's atoms, and its marks are the means around their 10% and 90% points. Its count includes its share of the bonds, so a formally empty shell has one too.", "Energies are from the Fermi level, and states are counted down to −17 eV. A shell may have gaps between its marks, so its centre is a mean and needn't be a level. Weight in a distant band can pull a mark far out, and the centre too.", "Densities of states are of both spins, and are converged to about 5%, except beside narrow peaks and in dips. Those at the Fermi level are averaged over about 0.1 eV, so beside a steep edge they take in its tail.", "The rest of the states lies in shells that aren't named, such as most elements' outer s, or in no orbital, as between the atoms. Most metals' empty p shells aren't projected on, so their neighbours' counts and shares take in part of that weight.", "The d shell of Sc is wide enough to take in part of the neighbours' states, so its weight in the filled states and at the Fermi level can be too high.", "These states are calculated without spin–orbit coupling, which would split In 5p.", "The remaining notes are on the crystal's structure and ground state.", "r²SCAN can give a metal moments that are too large, or that the real one lacks, and can choose the wrong order."], "structure": {"cell": {"a": 4.415, "b": 4.688, "c": 17.616}, "sites": [["Sc", "2a", 0, 0, 0], ["Sc", "4j", 0.5, 0, 0.378], ["Mg", "4i", 0, 0, 0.2461], ["Mg", "4j", 0.5, 0, 0.1299], ["In", "2c", 0.5, 0.5, 0]], "relaxed_in": "r²SCAN", "starting_structure": "a calculated one from the Alexandria database"}, "values": {"filled_shells": {"Sc 3d": {"electrons_per_atom": 2.0, "centre_eV": -1.08, "lower_mark_eV": -3.2, "upper_mark_eV": -0.2}, "In 5s": {"electrons_per_atom": 1.4, "centre_eV": -5.78, "lower_mark_eV": -7.0, "upper_mark_eV": -2.9}, "In 5p": {"electrons_per_atom": 3.1, "centre_eV": -2.09, "lower_mark_eV": -4.1, "upper_mark_eV": -0.7}}, "states_at_the_fermi_level_per_eV_per_atom": 0.6, "mean_states_per_eV_per_atom_in_ranges_from_the_fermi_level": {"−1.5 to 0 eV": 0.69, "−0.3 to 0 eV": 0.68, "0 to 0.3 eV": 0.68, "0 to 1.5 eV": 0.82}, "shares_at_the_fermi_level_percent": {"Sc 3d": 67, "In 5p": 4, "the rest": 28}, "states_at_the_fermi_level_per_eV_per_atom_of_its_element": {"Sc 3d": 1.08, "In 5s": 0.007, "In 5p": 0.21}}, "ground_state": {"method": "r²SCAN", "program": "our DFT code", "energy_above_hull_meV_per_atom": 38, "magnetic_order": "antiferromagnetic"}, "notes_on_the_results": {"notes": ["Within 1.5 eV of the Fermi level the density of states, per eV and atom and averaged over about 0.1 eV, is highest (1.01) at +1.15 eV. Within 1.5 eV of the Fermi level it is lowest (0.58) at the lower end of that range."]}, "run_times": {"this_property": ["Our DFT code, r²SCAN single point with density of states (16 atoms, 256 k-points, 1,800-point k-mesh for the density of states, spin-polarised): 2.4 min on 16 vCPUs (AMD EPYC)."]}}